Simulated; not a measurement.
{"formula": "RbPuGe2Cl8", "space_group": "P-1", "property": "refractive index and optical absorption", "method": {"name": "r²SCAN+rVV10 by independent particles, moved to HSE06's gap, without excitons, local fields, phonons or spin–orbit coupling", "program": "dft", "known_error": "We have no test on magnets, and in our tests on 54 other crystals with direct gaps over 1.2 eV, it missed the refractive index measured below the gap by 3% on average."}, "notes": ["Spin–orbit coupling, which is left out, splits a partly filled f shell, and may change the gap and this spectrum markedly.", "The onsets share the error of HSE06's gap. We have no test on such magnets, and in our tests on four magnetic dioxides of actinides HSE06 missed the measured gap by 0.3 eV on average.", "Coordinates of k are in the reciprocal axes of the conventional cell.", "The remaining notes are on the crystal's structure and ground state.", "A partly filled 5f shell has several states in r²SCAN, and a calculation can end in one that is up to 0.1 eV per atom above the lowest, with another gap and another ranking of the magnetic orders.", "r²SCAN puts the filled 5f levels of plutonium too high and the empty ones too low, so the real gap may be much wider than r²SCAN's, as it was by 1.5 to 2 eV in our tests of three dioxides.", "With spin–orbit coupling a gap in r²SCAN+rVV10 is usually too narrow, so it needn't be nearer the real one than the gap without.", "r²SCAN+rVV10 can choose the wrong magnetic order, or give one to a crystal that really has none."], "caution": "Some of these results are doubtful; see the notes after them.", "structure": {"cell": {"a": 5.978, "b": 6.698, "c": 9.2, "alpha": 82.41, "beta": 86.3, "gamma": 88.11}, "sites": [["Rb", "1a", 0, 0, 0], ["Pu", "1b", 0, 0, 0.5], ["Ge", "2i", 0.4875, 0.4827, 0.2567], ["Cl", "2i", 0.2412, 0.8337, 0.2899], ["Cl", "2i", 0.2585, 0.346, 0.4695], ["Cl", "2i", 0.2774, 0.8574, 0.7159], ["Cl", "2i", 0.2496, 0.3956, 0.0921]], "relaxed_in": "r²SCAN+rVV10", "starting_structure": "a calculated one from the Alexandria database"}, "values": {"refractive_index_at_long_wavelengths": 1.77, "electronic_permittivity": 3.12, "refractive_index_at_589_nm": 1.8, "refractive_index_at_589_nm_by_polarisation": {"at 40° from a": 1.74, "at 15° from c": 1.8, "at 40° from b": 1.85}, "birefringence_at_long_wavelengths": 0.091, "birefringence_at_589_nm": 0.103, "abbe_number": 34, "onset_of_direct_absorption_at_1_per_μm_eV": 3.62, "onset_above_band_gap_eV": 0.31, "onset_of_direct_absorption_at_10_per_μm_eV": 5.14, "direct_absorption_at_589_nm_per_μm": 0, "efficiency_of_an_ideal_solar_cell_0.5_μm_thick_by_direct_absorption_percent": 0.5}, "ground_state": {"method": "r²SCAN+rVV10", "program": "dft", "energy_above_hull_meV_per_atom": 83, "magnetic_order": "ferromagnetic", "kind_of_order_is_decided_in_this_method": false}, "notes_on_the_results": {"notes": ["Every transition is moved up by 2.28 eV, which makes the least direct gap 3.36 eV, as in HSE06. The band gap in HSE06 is 3.31 eV, and without phonons nothing is absorbed between the two.", "The transition across r²SCAN+rVV10's least direct gap, at the zone-boundary point k = (0.5, 0.5, 0.5), is forbidden or nearly so: its Kane energy 2|p|²/m is under 0.01 eV. No transition at that point up to 3.0 eV higher has a mean Kane energy of 1 eV.", "Some polarisation reaches 1 per μm at 3.60 eV, but from 4.15 to 4.82 eV none does, and only at 4.92 eV do they all. The first polarisation lies at 41° from a and the last at 38° from b, 32° apart. In between, the strongest absorption falls back to 0.00 per μm, at 4.54 eV.", "Up to 10 eV, the mean ε₂, smoothed by 0.1 eV, has 5 peaks, of which the lowest in energy and the most prominent are 0.13 at 3.7 eV, 3.0 at 7.1 eV, 3.9 at 8.3 eV and 3.7 at 9.7 eV.", "The shift exceeds the gap that it corrects, so the strength of the absorption near the edge is uncertain. Where that absorption is strong, the index is uncertain too, even at long wavelengths. In a magnet one shift for all transitions is crude, and those within an ion's own shell, which colour many such crystals, are missing. With Pu, spin–orbit coupling could lower the edge by anything from almost nothing to about 1.2 eV, and no value from this spectrum is corrected for that. If p, d or f levels of Pu form a band edge, spin–orbit coupling mixes them, which can brighten a weak or forbidden transition, though not one that parity forbids, and can shrink the spread between polarisations. r²SCAN+rVV10 misplaces the f levels of Pu, so the transitions from or to them are unreliable.", "A weaker band lies below the main absorption, and the onset at 1 per μm may be either's.", "The remaining notes are on the crystal's structure and ground state.", "The ground state's moments on plutonium are the spins alone, without the orbital moments that spin–orbit coupling brings. The real moments on plutonium, and their order, may be quite different, or they may vanish.", "The magnetic order is undecided, since the lowest states are too close to rank with confidence."]}, "run_times": {"this_property": ["HSE06 single point with band energies, with its SCF unconverged (12 atoms, 18 k-points, bands at 6 k-points, spin-polarised): 50 s on 16 vCPUs (Intel Xeon).", "HSE06 single point with band energies, 2 runs (12 atoms, 18 k-points, bands at 6 k-points, spin-polarised): 9.9 to 26 min each on 16 vCPUs (Intel Xeon).", "PBEsol+U single point, 2 runs (12 atoms, 8 k-points, spin-polarised): 17 to 50 s each on 4 vCPUs (Intel Xeon).", "PBEsol+U search for the lowest filling of the orbitals (12 atoms, 8 k-points, spin-polarised, light settings): 2.5 min on 4 vCPUs (Intel Xeon).", "r²SCAN+rVV10 single point with independent-particle optics, 2 runs (12 atoms, 120 k-points, spin-polarised): 8.3 min (1 k-point for the optics, 32 empty bands) and 24 min (76 empty bands, k·p interpolation between the k-points) on 16 vCPUs (Intel Xeon).", "Together these used 19 vCPU-hours."]}}